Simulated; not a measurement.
{"formula": "Mn2V2O7", "space_group": "C2/m", "property": "surface energy and band edges", "of": {"face": "(0 1 0)", "termination": "Mn, with 2 O at 0.23 Å beneath it as cut"}, "method": {"name": "r²SCAN+U (U = 1.7 eV on Mn and 1 eV on V) on a slab, with HSE06 for the band edges that are marked so", "program": "dft", "known_error": "Magnets with a gap are untested, and on ten faces of other crystals ionisation energies were on average 0.8 eV too low in r²SCAN and 0.4 eV off in HSE06, and up to 1.7 and 1.1 too low. No slab in those tests had a U."}, "notes": ["The slab was started in the crystal's magnetic order, and no other was tried at the face.", "The moments are sizes, for each element's outermost atoms, however deep those lie. Each is within a sphere whose radius is about 0.4 of its atom's shortest bond, so a change in that bond at the face changes the value by that alone.", "The cut breaks 12.5 Mn–O (2.10 Å) bonds per nm², for the two new faces together.", "With a U, the d or f electrons at a face may have several states, and no other was sought.", "The slab is bare and stoichiometric. A learned potential (PET-OMat) chose its cut and starting positions, from which r²SCAN+U relaxed it, with its middle held. A reconstruction may have been missed.", "The remaining notes are on the crystal's structure and ground state.", "In our tests on oxides of divalent Mn or Ni, the gap in r²SCAN with a U was mostly too narrow, by up to 1.8 eV.", "r²SCAN+U can choose the wrong magnetic order, or give one to a crystal that really has none."], "structure": {"cell": {"a": 6.583, "b": 8.743, "c": 4.983, "beta": 102.82}, "sites": [["Mn", "4g", 0, 0.311, 0], ["V", "4i", 0.2394, 0, 0.4013], ["O", "2c", 0, 0, 0.5], ["O", "4i", 0.4134, 0, 0.7189], ["O", "8j", 0.2324, 0.1624, 0.21]], "relaxed_in": "r²SCAN+U (U = 1.7 eV on Mn and 1 eV on V)", "starting_structure": "a measured one from the Crystallography Open Database", "slab": {"atoms": 55, "thickness_A": 21.9, "surface_cell": {"a": 4.98, "b": 6.58, "gamma": 77.2}}}, "values": {"surface_energy_J_per_m2": 0.72, "ionisation_energy_eV": 5.72, "electron_affinity_eV": 4.43, "ionisation_energy_hse06_eV": 6.25, "electron_affinity_hse06_eV": 4.08, "gap_at_face_eV": 1.29, "tensile_surface_stress_averaged_over_directions_N_per_m": -0.1, "outer_atoms_move_out_from_slab_middle_A": {"Mn": -0.25}, "moment_within_spheres_of_topmost_atoms_μB": {"Mn": 3.97}, "their_moment_within_spheres_in_the_crystal_μB": {"Mn": 4.14}}, "measured": ["Measured on Mn2V2O7 (phase not stated): electron affinity 3.9 eV (film, n-type, undoped, UPS and optical gap).", "Measured on Mn2V2O7 (phase not stated): electron affinity 3.9 eV (intrinsically n-doped film, UPS and optical gap).", "Measured on Mn2V2O7 (phase not stated): ionisation energy 5.5 eV (film, n-type, undoped, UPS).", "Measured on Mn2V2O7 (phase not stated): ionisation energy 5.5 eV (n-type film, UPS).", "Measured on Mn2V2O7 (phase not stated): ionisation energy 5.5 eV (film, UPS)."], "ground_state": {"method": "r²SCAN+U", "program": "dft", "energy_above_hull_meV_per_atom": 0, "magnetic_order": "ferromagnetic"}, "notes_on_the_results": {"notes": ["The remaining notes are on the crystal's structure and ground state.", "The gap depends on the magnetic order: on the k-points of the final runs in r²SCAN+U, an order with opposed spins at +0.5 meV per Mn has a gap about 0.3 eV wider than the given order's."]}, "run_times": {"this_property": ["The learned potential PET-OMat, first guess at the structure, which DFT may not use (11 atoms): 14 s on 4 vCPUs (AMD EPYC).", "The learned potential PET-OMat, screening and relaxations of candidate slabs, 3 runs (at most 96 atoms): from 91 s (1 face) to 7.4 min (14 faces) on 16 vCPUs (AMD EPYC), summing to 11 min.", "r²SCAN+U relaxation in a fixed cell, 6 runs (spin-polarised, cell with vacuum): from 27 s (33 atoms, 12 k-points, 5 steps) to 92 s (66 atoms, 9 k-points, 7 steps) on 16 vCPUs (AMD EPYC), summing to 4.4 min.", "r²SCAN+U single point, 8 runs (spin-polarised, cell with vacuum): from 15 s (33 atoms, 9 k-points) to 57 s (66 atoms, 12 k-points) on 16 vCPUs (AMD EPYC), summing to 4.3 min.", "r²SCAN+U single point, 4 runs (spin-polarised): from 16 s (11 atoms, 100 k-points) to 24 s (33 atoms, 6 k-points, cell with vacuum) on 4 vCPUs (AMD EPYC), summing to 74 s.", "r²SCAN+U single point with band energies, 3 runs (spin-polarised, cell with vacuum): from 92 s (44 atoms, 20 k-points, bands at 38 k-points) to 2.5 min (66 atoms, 12 k-points, bands at 29 k-points) on 16 vCPUs (AMD EPYC), summing to 5.8 min.", "r²SCAN+U single point with band energies (11 atoms, 75 k-points, bands at 1 k-point, spin-polarised): 10 s on 4 vCPUs (AMD EPYC).", "HSE06 single point with band energies (11 atoms, 75 k-points, bands at 7 k-points, spin-polarised): 26 s on 16 vCPUs (AMD EPYC).", "HSE06 single point, 3 runs (spin-polarised, cell with vacuum): from 84 s (33 atoms, 6 k-points) to 2.7 min (44 atoms, 6 k-points) on 16 vCPUs (AMD EPYC), summing to 5.7 min.", "Together these used 8.4 vCPU-hours.", "These runs were for 3 cuts of its faces together."]}}